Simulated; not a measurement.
{"formula": "Co9Te16", "space_group": "P2/m", "property": "band gap", "method": {"name": "HSE06, without phonons or spin–orbit coupling", "program": "dft", "known_error": "In our tests HSE06 left no gap in two magnets that are measured to have one of about 1 eV or more."}, "notes": ["The calculation keeps the crystal's symmetry, so it could miss a gap that needs orbitals or charges to order, or atoms to pair.", "The remaining notes are on the crystal's structure and ground state.", "r²SCAN can give a metal moments that are too large, or that the real one lacks, and can choose the wrong order.", "r²SCAN puts the magnetic metals Cr, Fe and Co too low in energy beside many of their compounds, so this crystal's energy above the hull may be too high."], "structure": {"cell": {"a": 8.628, "b": 7.631, "c": 8.605, "beta": 99.7}, "sites": [["Co", "1a", 0, 0, 0], ["Co", "2j", 0.5, 0.2453, 0], ["Co", "2k", 0, 0.2535, 0.5], ["Co", "2m", 0.2465, 0, 0.2452], ["Co", "2n", 0.2424, 0.5, 0.2463], ["Te", "2m", 0.0357, 0, 0.6971], ["Te", "2m", 0.4679, 0, 0.7985], ["Te", "2n", 0.0372, 0.5, 0.7002], ["Te", "2n", 0.4708, 0.5, 0.8005], ["Te", "4o", 0.2171, 0.2522, 0.0462], ["Te", "4o", 0.2815, 0.2514, 0.4455]], "relaxed_in": "r²SCAN", "starting_structure": "a guess, made by putting other elements into another crystal's structure, and relaxing or resizing it with learned potentials"}, "values": {"band_gap_eV": 0.0}, "ground_state": {"method": "r²SCAN", "program": "dft", "energy_above_hull_meV_per_atom": 17, "band_gap_eV": 0.0, "band_gap_with_spin_orbit_eV": 0.0, "magnetic_order": "antiferromagnetic"}, "run_times": {"this_property": ["HSE06 single point with band energies, 2 runs (50 atoms, 4 k-points, bands at 3 k-points, spin-polarised): 2.6 to 5.0 min each on 32 vCPUs.", "PBEsol+U single point, 5 runs (50 atoms, 4 k-points, spin-polarised): 69 s to 9.2 min each on 4 vCPUs (Intel Xeon), summing to 20 min.", "PBEsol+U search for the lowest filling of the orbitals (50 atoms, 4 k-points, spin-polarised, light settings): 10 min on 16 vCPUs (AMD EPYC).", "PBEsol+U single point (50 atoms, 4 k-points, spin-polarised): 6.2 min on 16 vCPUs (Intel Xeon).", "Together these used 9.7 vCPU-hours."]}}